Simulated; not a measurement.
{"formula": "Na3BP2O8", "space_group": "C2/c", "property": "spin–orbit splittings at the band edges", "method": {"name": "r²SCAN with spin–orbit coupling", "program": "dft", "known_error": "In our tests on 11 semiconductors with no atom heavier than tellurium, r²SCAN's split-off energies were typically 5% under the measured ones (in Carrier and Wei, arXiv:cond-mat/0403409), while its gaps are usually too narrow, and its spin splittings have had only one test against measurement (Sakano et al., arXiv:1205.3005)."}, "notes": ["The bands, and so the gap, were made self-consistent with spin–orbit coupling, with no atom moved.", "The crystal has an inversion, which with time reversal keeps every level twofold, so no band's spins are split.", "The remaining notes are on the crystal's structure and ground state.", "The gap in r²SCAN is typically 20 to 30% too narrow, by our tests."], "values": {"r²SCAN_gap_without_the_coupling_eV": 6.04, "r²SCAN_gap_with_the_coupling_eV": 6.04, "valence_top_at": "Γ", "conduction_bottom_at": "Γ", "valence_spin_splitting_meV": 0, "valence_spin_splitting_coefficient_α_eV_Å": 0, "conduction_spin_splitting_meV": 0, "conduction_spin_splitting_coefficient_α_eV_Å": 0}, "structure": {"cell": {"a": 12.571, "b": 10.264, "c": 10.155, "beta": 92.29}, "sites": [["Na", "4e", 0, 0.0403, 0.25], ["Na", "4e", 0, 0.6491, 0.25], ["Na", "8f", 0.0877, 0.3854, 0.3808], ["Na", "8f", 0.2467, 0.391, 0.7317], ["B", "8f", 0.1343, 0.1104, 0.9988], ["P", "8f", 0.0857, 0.142, 0.5421], ["P", "8f", 0.16, 0.3708, 0.0614], ["O", "8f", 0.035, 0.1235, 0.9196], ["O", "8f", 0.0954, 0.1606, 0.3957], ["O", "8f", 0.0969, 0.4411, 0.1627], ["O", "8f", 0.1297, 0.401, 0.9198], ["O", "8f", 0.1316, 0.2502, 0.6249], ["O", "8f", 0.1349, 0.0059, 0.5881], ["O", "8f", 0.1514, 0.2196, 0.0901], ["O", "8f", 0.2193, 0.0953, 0.9056]], "relaxed_in": "r²SCAN", "starting_structure": "a measured one from the Crystallography Open Database"}, "ground_state": {"method": "r²SCAN", "program": "dft", "energy_above_hull_meV_per_atom": 0, "magnetic_order": "none"}, "notes_on_the_results": {"notes": ["Without the coupling, neither edge is a threefold level that lies clear of the other bands, so no split-off energy is given."]}, "run_times": {"this_property": ["r²SCAN+SOC single point with band energies (56 atoms, 18 k-points, with a search for the band edges over many further k-points): 58 s on 16 vCPUs (AMD EPYC)."]}}